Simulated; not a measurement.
{"formula": "Ru7IrO16", "space_group": "Immm", "property": "dilute substitutional solute", "of": {"solute": "Al"}, "method": {"name": "r²SCAN supercell, relaxed in a fixed cell and corrected for its strain", "program": "dft", "known_error": "In pure non-magnetic metals, plain r²SCAN missed 22 measured heats of solution by 0.13 eV on average and up to 0.5, 32 changes of volume by 0.6 Å³ and up to 3.8, with transition metals' the worst, and 18 bindings with a vacancy by 0.07 eV and up to 0.2, and all three heats at saturation were 0.3 to 0.7 eV too high; no compound was checked; no magnet was checked in this functional."}, "notes": ["Those differ slightly, which adds to the error of any difference between the runs, and can by itself fail a check.", "No site between the atoms was calculated. Each relaxation kept its starting symmetry, so a lower form with less would have been missed. Zero-point motion and the entropy of vibrations are left out.", "An element's sites are numbered in the order in which the structure lists them.", "The values leave out spin–orbit coupling.", "The remaining notes are on the crystal's structure and ground state.", "Without a U, r²SCAN can turn an insulating oxide or halide with moments into a metal.", "The magnetic orders were compared without spin–orbit coupling, which is strong on Ru, and can change which is lowest.", "r²SCAN can give a metal moments that are too large, or that the real one lacks, and can choose the wrong order."], "structure": {"cell": {"a": 6.351, "b": 6.353, "c": 12.48}, "sites": [["Ru", "2a", 0, 0, 0], ["Ru", "4i", 0, 0, 0.2495], ["Ru", "4j", 0.5, 0, 0.1246], ["Ru", "4j", 0.5, 0, 0.3746], ["Ir", "2c", 0.5, 0.5, 0], ["O", "4e", 0.3042, 0, 0], ["O", "4f", 0.1944, 0.5, 0], ["O", "8l", 0, 0.1956, 0.1251], ["O", "8l", 0, 0.1943, 0.3746], ["O", "8m", 0.3055, 0, 0.2497]], "relaxed_in": "r²SCAN", "starting_structure": "an ordered model of a disordered alloy, made by putting other elements into a structure from the Materials Project or the Crystallography Open Database and relaxing it with the learned potential PET-OMat"}, "values": {"replaces": "Ru", "site": ["Ru", "4j", 0.5, 0, 0.1246], "heat_of_solution_from_its_element_eV": -6.03, "chemical_potential_of_the_replaced_atom_for_that_heat_from_its_element_eV": -1.38, "heat_of_solution_at_saturation_eV": 0.6, "change_of_volume_Å3_per_solute_atom": -4.3}, "ground_state": {"method": "r²SCAN", "program": "dft", "energy_above_hull_meV_per_atom": 0, "magnetic_order": "ferrimagnetic"}, "notes_on_the_results": {"notes": ["One atom of Al took the place of one of Ru or Ir or O in a ferrimagnetic supercell of 96 atoms that repeats every 9.0 Å, and the atoms were relaxed in the fixed cell. Each of ten unlike sites was calculated.", "Its heat of solution on Ru3 is −6.03 eV, counted from fcc Al (space group Fm-3m), so dissolving it gives off heat. That is for the growth of the host that favours the solute most, with a chemical potential, counted from the element at 0 K, of −1.38 eV for Ru, in equilibrium with O₂ gas at 1000 K and 1 bar and solid Ru₂IrO₆ from our own calculations. It would be −5.95 eV on Ru1, −5.93 eV on Ir, −5.91 eV on Ru4, −5.90 eV on Ru2, 1.54 eV on O4, 1.68 eV on O3, 1.82 eV on O5, 4.58 eV on O1 and 4.63 eV on O2, in the growth that favours each. So those differences aren't site preferences. In a growth in which the host is poorest in Ru, the Al prefers the site of Ru3 to that of Ir by 0.09 eV. In a growth in which the host is poorest in Ir, the Al prefers the site of Ru3 to that of Ir by 0.09 eV. In a growth in which the host is poorest in O, the Al prefers the site of Ru3 to that of Ir by 0.09 eV. At saturation the heat on Ru3 is 0.60 eV, with chemical potentials, counted from the elements at 0 K, of −6.62 eV for Al and −1.38 eV for Ru, in equilibrium with O₂ gas at 1000 K and 1 bar, solid Ru₂IrO₆ from our own calculations and solid Al₂O₃ from the Materials Project. That heat depends on how stable solid Ru₂IrO₆ really is, for which only a predicted structure was used. The higher that is, the less dissolves.", "Relaxing moves the nearest atoms: 6 O by 0.05 Å inwards on average. By the cell's stress and the host's bulk modulus, each atom of Al would shrink the crystal by 4.3 Å³, or 41% of a mean atom's volume. For the fixed cell's strain, 0.01 eV has been taken off its energy there. The Al has next to no moment. It changes the crystal's net moment by −1.60 μB. The supercell loses most of its net moment, so a lone defect's effect on the moment may be very different."]}, "run_times": {"this_property": ["Choice of a supercell: 2 s on 16 vCPUs (AMD EPYC).", "r²SCAN single point (24 atoms, 600 k-points, spin-polarised): 73 s on 4 vCPUs (AMD EPYC 9R05).", "r²SCAN single point, 7 runs (spin-polarised): from 48 s (24 atoms, 600 k-points) to 12 min (96 atoms, 150 k-points) on 16 vCPUs (AMD EPYC), summing to 44 min.", "r²SCAN single point, 3 runs (96 atoms, 150 k-points, spin-polarised): 8.0 to 10 min each on 32 vCPUs (AMD EPYC), summing to 28 min.", "r²SCAN relaxation in a fixed cell, 20 runs (96 atoms, 3×3×3 k-mesh, spin-polarised): from 2.1 min (4 steps) to 15 min (21 steps) on 16 vCPUs (AMD EPYC), summing to 1.8 h.", "r²SCAN single point, 2 runs (96 atoms, 150 k-points, spin-polarised): 67 min to 1.9 h each on 16 vCPUs (AMD EPYC).", "Together these used 104 vCPU-hours.", "Its runs, timed or not, include those on the perfect crystal, but not any shared ones behind its elements' energies and its competing phases."]}}